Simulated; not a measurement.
{"formula": "Zr5Sn3O", "space_group": "P6_3/mcm", "property": "Mössbauer parameters", "of": {"nucleus": "119Sn"}, "method": {"name": "r²SCAN", "program": "dft", "known_error": "In our tests its isomer shifts missed 27 measured ones by 0.12 mm/s on average, and its splittings were typically a quarter off, and too large for tin(II)."}, "notes": ["The parameters are for atoms at rest. Velocities are for the γ ray of 23.87 keV. The splitting has the sign of eQVzz, for the excited level's tabulated quadrupole moment Q of −132 mb (Stone, IAEA, INDC(NDS)-0833, 2021).", "The isomer shift is against CaSnO₃ or SnO₂, from the density at the nucleus by a straight line that is fitted to the measured shifts of 27 sites. How well it ranks similar crystals hasn't been tested.", "Spin–orbit coupling is left out, which can move the gradients at and beside Sn. In our tests it moved some heavy elements' by next to nothing, and Bi's in Bi₂Se₃ by over half.", "Where the asymmetry is near 1, the signs and Vzz's axis say little."], "values": {"sites": {"Sn": {"isomer_shift_mm_per_s": 1.68, "quadrupole_splitting_mm_per_s": 1.33, "Vzz_1e21_V_per_m2": -14.1, "asymmetry": 0.94, "Vzz_axis": "at right angles to c"}}}, "structure": {"cell": {"a": 8.449, "c": 5.752}, "sites": [["Zr", "4d", "1/3", "2/3", 0], ["Zr", "6g", 0.2302, 0, 0.25], ["Sn", "6g", 0.5976, 0, 0.25], ["O", "2b", 0, 0, 0]], "relaxed_in": "r²SCAN", "starting_structure": "a calculated one from the Materials Project"}, "ground_state": {"method": "r²SCAN", "program": "dft", "energy_above_hull_meV_per_atom": 13, "magnetic_order": "none"}, "notes_on_the_results": {"notes": ["By Löwdin's projections, Sn's valence shell holds 1.30 s and 3.14 p electrons, of which the p orbital along the axis of Vzz holds 1.12 electrons, and the two across it 1.01 each on average. These counts move charge from anions to cations, so they compare only between sites with like neighbours, and to about 0.03 electron. In our tests an imbalance of under 0.2 electron followed the gradient poorly. In a few test crystals an s electron was worth about +3.6 mm/s of shift, and a p electron −0.4."]}, "run_times": {"this_property": ["r²SCAN single point with electric field gradients, 2 runs (18 atoms): 10 s (324 k-points) and 13 s (704 k-points) on 16 vCPUs (AMD EPYC).", "r²SCAN single point (18 atoms, 324 k-points): 15 s on 16 vCPUs (AMD EPYC).", "Together these used 10 vCPU-minutes."]}}